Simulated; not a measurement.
{"formula": "K2Au2ThSe4", "space_group": "C2/m", "property": "orbital make-up of the electronic states", "method": {"name": "r²SCAN+rVV10, with Löwdin's projections of the states", "program": "our DFT code", "known_error": "In our tests on 61 crystals, our DFT code and VASP agreed within 0.05 eV on a centre and 1 point on a share nine times in ten, but another choice of orbitals often changes a share by 10 to 60% of itself, and typically moves a centre by 0.1 eV, or by 0.3 for an early metal's d and 0.7 for a metal's p."}, "notes": ["Our DFT code projects the states on free atoms' orbitals, made orthogonal by Löwdin's method, and our own script averages over energy, so counts and shares are approximate.", "A shell's centre is the mean energy of the middle 80% of its filled states, over all its element's atoms, and its marks are the means around their 10% and 90% points. Its count includes its share of the bonds, so a formally empty shell has one too.", "Energies are from the valence-band top, and states are counted down to −12 eV, or −17 for K 3p, Th 6d and Se 4p. A shell may have gaps between its marks, so its centre is a mean and needn't be a level. Weight in a distant band can pull a mark far out, and the centre too.", "The shares of the highest filled and the lowest empty state are means over any states that are degenerate with them. Those within 0.3 eV can differ, since a flatter band nearby can outweigh that state.", "In reality the 5f states of Th are much changed by spin–orbit coupling and by correlation, which are left out, so their figures are only a rough guide.", "The d shell of Th is wide enough to take in part of the neighbours' states, so its weight in the filled states can be too high.", "The f shell of Th is empty in the free atom, so its count is mixed in from other states, and its weight in the filled states depends much on the projection.", "r²SCAN puts the empty f levels of Th too low, so their share of the lowest empty states can be too high."], "caution": "Some of these results are doubtful; see the notes after them.", "values": {"filled_shells": {"K 3p": {"electrons_per_atom": 6.0, "centre_eV": -14.3, "lower_mark_eV": -14.4, "upper_mark_eV": -14.0}, "Au 5d": {"electrons_per_atom": 9.7, "centre_eV": -3.94, "lower_mark_eV": -5.2, "upper_mark_eV": -1.6}, "Th 6d": {"electrons_per_atom": 2.4, "centre_eV": null, "lower_mark_eV": null, "upper_mark_eV": -1.7}, "Th 5f": {"electrons_per_atom": 0.7, "centre_eV": -1.86, "lower_mark_eV": -4.3, "upper_mark_eV": -0.9}, "Se 4p": {"electrons_per_atom": 4.7, "centre_eV": -2.93, "lower_mark_eV": -5.2, "upper_mark_eV": -1.1}}, "shares_within_0.3_eV_of_the_valence_band_top_percent": {"Se 4p": 63, "Au 5d": 29, "Th 5f": 3, "Th 6d": 2, "the rest": 3}, "shares_within_0.3_eV_of_the_conduction_band_bottom_percent": {"Se 4p": 21, "Th 6d": 18, "Th 5f": 3, "Au 5d": 1, "the rest": 58}, "shares_of_the_highest_filled_state_percent": {"Se 4p": 67, "Au 5d": 27, "Th 5f": 5, "the rest": 1}, "shares_of_the_lowest_empty_state_percent": {"Se 4p": 21, "Th 6d": 10, "Au 5d": 1, "the rest": 69}}, "structure": {"cell": {"a": 15.192, "b": 4.221, "c": 7.973, "beta": 110.14}, "sites": [["K", "4i", 0.1342, 0, 0.5774], ["Au", "4i", 0.3234, 0, 0.9988], ["Th", "2a", 0, 0, 0], ["Se", "4i", 0.2004, 0, 0.2139], ["Se", "4i", 0.4873, 0, 0.2503]], "relaxed_in": "r²SCAN+rVV10", "starting_structure": "a calculated one from the Alexandria database"}, "ground_state": {"method": "r²SCAN+rVV10", "program": "our DFT code", "energy_above_hull_meV_per_atom": 62, "magnetic_order": "none"}, "notes_on_the_results": {"notes": ["Part of Th 6d lies far down, among the s bands, which pull its lower mark down to −11.8 eV, and can pull its centre too, which comes out at −4.11 eV, so neither is given as a value.", "The highest energy at which K 3p holds most of the states is −14.17 eV, and the next band begins 0.45 eV above that.", "The rest of the states lies in shells that aren't named, such as most elements' outer s, or in no orbital, as between the atoms. At the conduction-band bottom it is so large that the named shells are a poor description. Most metals' empty p shells aren't projected on, so their neighbours' counts and shares take in part of that weight.", "These states are calculated without spin–orbit coupling, which would split Au 5d, Se 4p, Th 5f and Th 6d.", "The remaining notes are on the crystal's structure and ground state.", "At its size, the gap in r²SCAN+rVV10 is typically 20 to 40% too narrow, by our tests, and can be under half the real one."]}, "run_times": {"this_property": ["Our DFT code, r²SCAN+rVV10 single point with density of states (9 atoms, 196 k-points, 1,568-point k-mesh for the density of states): 72 s on 16 vCPUs (Intel Xeon)."]}}